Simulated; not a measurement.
{"formula": "Am2Pd2Zn", "space_group": "Immm", "property": "orbital make-up of the electronic states", "method": {"name": "r²SCAN, with Löwdin's projections of the states", "program": "our DFT code", "known_error": "In our tests on 61 crystals, our DFT code and VASP agreed within 0.05 eV on a centre and 1 point on a share nine times in ten, but another choice of orbitals often changes a share by 10 to 60% of itself, and typically moves a centre by 0.1 eV, or by 0.3 for an early metal's d and 0.7 for a metal's p."}, "notes": ["Our DFT code projects the states on free atoms' orbitals, made orthogonal by Löwdin's method, and our own script averages over energy, so counts and shares are approximate.", "A shell's centre is the mean energy of the middle 80% of its filled states, over all its element's atoms, and its marks are the means around their 10% and 90% points. Its count includes its share of the bonds, so a formally empty shell has one too.", "In our tests against measurement (in arXiv:1505.05245 and arXiv:2007.11150), r²SCAN put the d states of Zn and Cd 1.6 to 3.2 eV too high.", "Energies are from the Fermi level, and states are counted down to −12 eV, or −17 for Am 6d and Zn 3d. A shell may have gaps between its marks, so its centre is a mean and needn't be a level. Weight in a distant band can pull a mark far out, and the centre too.", "In reality the 5f states of Am are much changed by spin–orbit coupling and by correlation, which are left out, so their figures are only a rough guide.", "Densities of states are of both spins, and are converged to about 5%, except beside narrow peaks and in dips. Those at the Fermi level are averaged over about 0.1 eV, so beside a steep edge they take in its tail.", "The rest of the states lies in shells that aren't named, such as most elements' outer s, or in no orbital, as between the atoms. Most metals' empty p shells aren't projected on, so their neighbours' counts and shares take in part of that weight.", "The d shell of Am is wide enough to take in part of the neighbours' states, so its weight in the filled states and at the Fermi level can be too high.", "The remaining notes are on the crystal's structure and ground state.", "Rough estimates, from structures that learned potentials relaxed, put some other structures of this formula higher, and DFT didn't calculate them.", "Nearly all the compounds of Am from which the hull is built are copies of like elements' compounds, so a missing competing phase is likelier than usual.", "A partly filled 5f shell has several states in r²SCAN, and a calculation can end in one that is up to 0.1 eV per atom above the lowest, with another gap and another ranking of the magnetic orders. In our tests, r²SCAN's volumes for metals with moments on americium ran from 4 to 15% too large. In our tests against measurement, r²SCAN bound trivalent americium too weakly, by about 0.8 eV for each Am atom, and tetravalent by 0.4. So it can make americium divalent where it really isn't.", "The ground state's moments on americium are the spins alone, without the orbital moments that spin–orbit coupling brings. In trivalent americium, the usual kind, the orbital moment cancels the spin, so americium may really have no moment.", "DFT can miss strong correlation in the 5f bands of americium, so the real states at the Fermi level may be quite different.", "r²SCAN can give a metal moments that are too large, or that the real one lacks, and can choose the wrong order."], "caution": "The crystal's structure or ground state is in some doubt; see the notes after the results.", "structure": {"cell": {"a": 4.322, "b": 5.648, "c": 8.966}, "sites": [["Am", "4i", 0, 0, 0.3008], ["Pd", "4g", 0, 0.2561, 0], ["Zn", "2b", 0, 0.5, 0.5]], "relaxed_in": "r²SCAN", "starting_structure": "a guess, made by putting other elements into another crystal's structure, with its cell estimated from like compounds, by learned potentials and a fit to DFT's volumes"}, "values": {"filled_shells": {"Am 6d": {"electrons_per_atom": 1.9, "centre_eV": -2.48, "lower_mark_eV": -5.1, "upper_mark_eV": -0.4}, "Am 5f": {"electrons_per_atom": 6.7, "centre_eV": -0.56, "lower_mark_eV": -1.0, "upper_mark_eV": -0.3}, "Pd 4d": {"electrons_per_atom": 9.3, "centre_eV": -3.27, "lower_mark_eV": -4.3, "upper_mark_eV": -2.1}, "Zn 3d": {"electrons_per_atom": 10.0, "centre_eV": -7.36, "lower_mark_eV": -7.4, "upper_mark_eV": -7.2}}, "states_at_the_fermi_level_per_eV_per_atom": 0.62, "mean_states_per_eV_per_atom_in_ranges_from_the_fermi_level": {"−1.5 to 0 eV": 2.13, "−0.3 to 0 eV": 1.28, "0 to 0.3 eV": 0.53, "0 to 1.5 eV": 0.64}, "shares_at_the_fermi_level_percent": {"Am 6d": 36, "Am 5f": 32, "Pd 4d": 11, "the rest": 21}, "states_at_the_fermi_level_per_eV_per_atom_of_its_element": {"Am 6d": 0.56, "Am 5f": 0.51, "Pd 4d": 0.17, "Zn 3d": 0.007}}, "ground_state": {"method": "r²SCAN", "program": "our DFT code", "energy_above_hull_meV_per_atom": 0, "magnetic_order": "ferromagnetic"}, "notes_on_the_results": {"notes": ["Within 1.5 eV of the Fermi level the density of states, per eV and atom and averaged over about 0.1 eV, is highest (5.43) at −0.45 eV. It stays above half of that from −0.78 to −0.28 eV. Within 1.5 eV of the Fermi level it is lowest (0.38) at −1.45 eV.", "The remaining notes are on the crystal's structure and ground state.", "Spin–orbit coupling takes the ground state's density of states at the Fermi level from 0.62 to 1.08 per eV per atom. So large a change may come from a sharp peak, and is then unreliable."]}, "run_times": {"this_property": ["Our DFT code, r²SCAN single point with density of states (5 atoms, 9×9×9 k-mesh, 17×17×17 k-mesh for the density of states, spin-polarised): 43 s on 16 vCPUs (AMD EPYC)."]}}